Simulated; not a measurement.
{"formula": "TiMo6", "space_group": "R-3m", "property": "optical response and colour of a metal", "method": {"name": "r²SCAN", "program": "dft", "known_error": "In our tests on 21 metals, its reflectance near 633 nm missed the measured one by 4 percentage points in the median, but by 19 to 28 in copper, TiN and AuAl₂, and in an earlier test by 38 in VN."}, "notes": ["The spectrum is that of independent particles, without local fields or spin–orbit coupling. The free electrons' damping isn't calculated, but taken as 0.1 eV. The transitions between bands are smeared by 0.1 eV, and their lifetimes, which would smooth peaks and dips, are left out.", "A reflectance is a flat surface's at normal incidence, and the colour is that of its mirror reflection in daylight. They and ε are means over polarisations. The film is free-standing and has that mean ε, and the sunlight is AM1.5G. The sphere is far smaller than the wavelength, and a value for a range is a mean over photon energy. The dip is the lowest clear local minimum from 390 to 750 nm, and its place is only rough.", "The lowest plasmon is taken as the first energy at which ε₁ rises through zero with an ε₂ under 2, or under 5 if that zero is sharp. The strongest peak of energy loss can lie far higher. Over 8 eV ε₁ often grazes zero, so the plasmon can be many eV wide, and another zero could have counted. Its energy hasn't been tested against measurement."], "values": {"unscreened_plasma_energy_of_free_electrons_eV": 6.18, "least_unscreened_plasma_energy_over_polarisations_eV": 5.77, "polarisation_of_plasmon_and_onset": "none, as they are those of the mean ε", "lowest_plasmon_eV": 11.17, "interband_onset_eV": null, "reflectance_percent": {"450 nm": 58, "550 nm": 61, "633 nm": 62, "650 nm": 63}, "permittivity_at_633_nm": {"ε1": -3.5, "ε2": 30}, "dip_in_reflectance": {"wavelength_nm": 410, "reflectance_percent": 55}, "interband_ε2": {"0.5 eV": 92, "0.75 eV": 53, "1 eV": 46, "1.25 eV": 47, "1.5 eV": 42, "2 eV": 30, "3 eV": 22, "5 eV": 18}, "plasmonic_quality_−ε1/ε2_at_633_nm": 0.12, "colour_CIELAB": {"L*": 82, "a*": 0, "b*": 2, "C*": 2}, "sunlight_absorbed_by_an_opaque_piece_percent": 33, "daylight_through_a_10_nm_film_percent": 14, "width_of_hyperbolic_range_eV": 0.0, "absorption_of_a_small_sphere_in_water_um2_per_um3": {"400 to 700 nm": 9.8, "700 to 1350 nm": 3.2}, "mean_interband_ε2_from_800_to_2500_nm": 50}, "structure": {"cell": {"a": 4.447, "c": 19.139}, "sites": [["Ti", "3a", 0, 0, 0], ["Mo", "6c", 0, 0, 0.1445], ["Mo", "6c", 0, 0, 0.2844], ["Mo", "6c", 0, 0, 0.4269]], "relaxed_in": "r²SCAN", "starting_structure": "a guess, made by putting other elements into another crystal's structure, and relaxing or resizing it with learned potentials"}, "ground_state": {"method": "r²SCAN", "program": "dft", "energy_above_hull_meV_per_atom": 2, "magnetic_order": "none"}, "notes_on_the_results": {"notes": ["The free electrons' plasma energy is 6.18 eV (6.4 across c and 5.8 along c). The mean ε₁ first rises through zero at 2.97 eV, but with an ε₂ of 22 that is too damped to count as a plasmon. The lowest zero that is sharp, or has little loss, is the plasmon at 11.17 eV.", "Up to 8 eV, the mean ε₂ of the transitions between bands has a local peak of 5.0 at 7.8 eV. It is already over 1 at 0.3 eV, the lowest energy that is looked at, so no onset is given. A clear window, in which it stays under 1 just above the plasmon, is looked for only where the plasmon lies under 5 eV.", "The absorption of a small sphere of it in water has no strong, clear peak between 0.5 and 5 eV, but rises to 22 μm² per μm³ by 5 eV. The sphere's plasmon needs ε₁ near −3.5 and a small ε₂.", "From 2.87 eV to 3.03 eV, ε₁ is negative for one polarisation and positive for another. But to count as hyperbolic it has to be larger in size than ε₂ in both, and no such range is 0.05 eV wide. Within that stretch it comes nearest at 2.94 eV, where ε is −0.83 + 22i across c and 0.86 + 22i along c."]}, "run_times": {"this_property": ["r²SCAN single point with independent-particle optics (7 atoms, 675 k-points, 69 empty bands): 6.9 min on 4 vCPUs (AMD EPYC)."]}}